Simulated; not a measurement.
{"formula": "Ca3Ag2Ga2", "space_group": "Pbcm", "property": "relaxed structure and formation energy", "method": {"name": "r²SCAN", "program": "dft", "known_error": "On alloys and other crystals with few anions or none in our tests, it missed measured formation enthalpies by 0.05 eV per atom and volumes by 1.5% on average. Its competing phases and elements may have used any of our builds. Put on one zero, their energies agreed within 0.13 meV per atom in nine of ten, but about one magnetic run in fifty ended in another state."}, "notes": ["A learned potential took the relaxation's first steps, and DFT finished it. No distortion of lower symmetry was looked for, except any that an order of spins or orbitals brings, so the crystal may be unstable against one.", "The hull is built from a list of measured and predicted phases of these elements, in the same method. Most of those were relaxed by a learned potential and then loosely by DFT, which in a few left the potential's cell as it was.", "In our tests the cohesive energies of 22 transition metals missed by 0.4 eV per atom on average, and a compound carries its elements' errors in proportion.", "The states at the Fermi level are averaged over about 0.1 eV.", "A label such as Ca1 counts that element's sites, in the structure's order.", "The formation energy is relative to fcc Ca, fcc Ag and α-Ga.", "Our list of phases has no other structure of this formula, so none was compared."], "structure": {"cell": {"a": 5.812, "b": 8.306, "c": 14.007}, "sites": [["Ca", "4d", 0.1517, 0.2524, 0.25], ["Ca", "8e", 0.3675, 0.6109, 0.1041], ["Ag", "8e", 0.1207, 0.5378, 0.5903], ["Ga", "4c", 0.1611, 0.25, 0], ["Ga", "4d", 0.3469, 0.9029, 0.25]], "relaxed_in": "r²SCAN", "before_relaxation": {"source": "a calculated one from the Alexandria database", "space_group": "Pbcm", "cell": {"a": 5.901, "b": 8.274, "c": 14.143}, "sites": [["Ca", "4d", 0.1484, 0.2481, 0.25], ["Ca", "8e", 0.3682, 0.6063, 0.1043], ["Ag", "8e", 0.1206, 0.5421, 0.5908], ["Ga", "4c", 0.1732, 0.25, 0], ["Ga", "4d", 0.353, 0.8964, 0.25]]}}, "values": {"formation_energy_eV_per_atom": -0.416, "energy_above_hull_meV_per_atom": 23, "cohesive_energy_eV_per_atom": 2.94, "band_gap_eV": 0.0, "states_at_fermi_level_per_eV_per_atom": 0.47, "unenhanced_sommerfeld_coefficient_mJ_per_K2_per_mol_of_atoms": 1.12, "density_g_per_cm3": 4.67, "volume_Å3_per_atom": 24.15, "magnetic_order": "none", "dimensions_of_bonding": 3, "is_polar": false, "nearest_neighbours_Å": {"Ag–Ga": 2.64, "Ca–Ag": 3.1, "Ca–Ga": 3.12}, "neighbours": {"Ca1": "5 Ga at 3.12 to 3.50 Å, 4 Ag (2 at 3.25 and 2 at 3.29 Å) and 6 Ca (2 at 3.66, 2 at 3.82 and 2 at 3.83 Å)", "Ca2": "4 Ag at 3.10 to 3.26 Å, 5 Ga at 3.15 to 3.59 Å and 5 Ca at 3.66 to 3.83 Å", "Ag": "3 Ga (1 at 2.64, 1 at 2.71 and 1 at 2.72 Å), 1 Ag at 2.96 Å and 6 Ca at 3.10 to 3.29 Å", "Ga1": "4 Ag (2 at 2.71 and 2 at 2.72 Å) and 8 Ca at 3.31 to 3.59 Å [distorted icosahedron]", "Ga2": "2 Ag at 2.64 Å (116° apart) and 7 Ca at 3.12 to 3.17 Å"}, "lowest_mixture_of_other_formulas": [{"formula": "CaAgGa", "space_group": "Imm2", "share_of_atoms": 0.482, "formation_energy_eV_per_atom": -0.464, "structure_is_by_analogy": true}, {"formula": "Ca8Ga7", "space_group": "P2_13", "share_of_atoms": 0.268, "formation_energy_eV_per_atom": -0.519, "structure_is_by_analogy": true}, {"formula": "CaAg", "space_group": "Cmcm", "share_of_atoms": 0.25, "formation_energy_eV_per_atom": -0.306, "structure_is_from": "the Materials Project"}], "energy_above_that_mixture_meV_per_atom": 23}, "notes_on_the_results": {"notes": ["No moments survive from a start with parallel spins. The first, coarse run had moments, which died in the relaxation."]}, "run_times": {"relaxation_and_ground_state": ["The learned potential PET-MAD, first guess at the structure, which DFT may not use (28 atoms): 25 s on 4 vCPUs (Intel Xeon).", "r²SCAN single point (28 atoms, 18 k-points, spin-polarised): 2.0 min on 4 vCPUs (Intel Xeon).", "r²SCAN single point, 3 runs (28 atoms): from 14 s (48 k-points, light settings) to 34 s (48 k-points, spin-polarised, light settings) on 16 vCPUs (Intel Xeon), summing to 70 s.", "r²SCAN relaxation, 2 runs (28 atoms, 60 k-points, spin-polarised, 4 steps): 51 s to 2.0 min each on 16 vCPUs (Intel Xeon).", "r²SCAN single point with band energies (28 atoms, 105 k-points, bands at 100 k-points): 2.0 min on 16 vCPUs (Intel Xeon).", "Together these used 1.8 vCPU-hours."]}}